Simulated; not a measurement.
{"formula": "BaIr2PdGa4", "space_group": "R-3m", "property": "relaxed structure and formation energy", "method": {"name": "r²SCAN", "program": "our DFT code", "known_error": "On alloys and other crystals with few anions or none in our tests, it missed measured formation enthalpies by 0.05 eV per atom and volumes by 1.5% on average. Its competing phases and elements may have used any of our builds. Put on one zero, their energies agreed within 0.13 meV per atom in nine of ten, but about one magnetic run in fifty ended in another state."}, "notes": ["A learned potential took the relaxation's first steps, and DFT finished it. No distortion of lower symmetry was looked for, except any that an order of spins or orbitals brings, so the crystal may be unstable against one.", "The values with spin–orbit coupling rest on a further run, with no atom moved. All the others leave it out. In our tests on six compounds, our DFT code and VASP differed by 0.01 eV per atom on average in the coupling's effect on the formation energy.", "The hull is built from a list of measured and predicted phases of these elements, in the same method. Most of those were relaxed by a learned potential and then loosely by DFT, which in a few left the potential's cell as it was.", "In our tests the cohesive energies of 22 transition metals missed by 0.4 eV per atom on average, and a compound carries its elements' errors in proportion.", "The states at the Fermi level are averaged over about 0.1 eV.", "A label such as Ga1 counts that element's sites, in the structure's order.", "Our list of phases has no other structure of this formula, so none was compared."], "values": {"formation_energy_eV_per_atom": -0.556, "energy_above_hull_meV_per_atom": 82, "cohesive_energy_eV_per_atom": 4.52, "band_gap_eV": 0.0, "states_at_fermi_level_per_eV_per_atom": 0.32, "unenhanced_sommerfeld_coefficient_mJ_per_K2_per_mol_of_atoms": 0.75, "density_g_per_cm3": 9.91, "volume_Å3_per_atom": 19.0, "magnetic_order": "none", "formation_energy_with_spin_orbit_eV_per_atom": -0.544, "band_gap_with_spin_orbit_eV": 0.0, "states_at_fermi_level_with_spin_orbit_per_eV_per_atom": 0.34, "dimensions_of_bonding": 3, "is_polar": false, "nearest_neighbours_Å": {"Ir–Ga": 2.56, "Pd–Ga": 2.58, "Ba–Ga": 3.33}, "neighbours": {"Ba": "6 Ga at 3.33 Å [octahedron, angles 80 to 100°]", "Ir": "7 Ga (3 at 2.56, 3 at 2.62 and 1 at 2.66 Å) and 3 Pd at 2.98 Å", "Pd": "8 Ga (2 at 2.58 and 6 at 2.65 Å) and 6 Ir at 2.98 Å", "Ga1": "4 Ir (3 at 2.56 and 1 at 2.66 Å), 3 Pd at 2.65 Å and 3 Ga at 2.93 Å", "Ga2": "1 Pd at 2.58 Å, 3 Ir at 2.62 Å, 3 Ga at 2.93 Å and 3 Ba at 3.33 Å"}, "shortest_distances_of_other_pairs_Å": {"Ba–Ir": 3.99}, "lowest_mixture_of_other_formulas": [{"formula": "BaIr2Ga3", "space_group": "Cmcm", "share_of_atoms": 0.75, "formation_energy_eV_per_atom": -0.632, "structure_is_from": "OQMD"}, {"formula": "PdGa", "space_group": "P2_13", "share_of_atoms": 0.25, "formation_energy_eV_per_atom": -0.656, "structure_is_from": "the Materials Project"}], "energy_above_that_mixture_meV_per_atom": 82}, "structure": {"cell": {"a": 4.268, "c": 28.902}, "sites": [["Ba", "3a", 0, 0, 0], ["Ir", "6c", 0, 0, 0.2247], ["Pd", "3b", 0, 0, 0.5], ["Ga", "6c", 0, 0, 0.1326], ["Ga", "6c", 0, 0, 0.4108]], "relaxed_in": "r²SCAN", "before_relaxation": {"source": "a calculated one from the Alexandria database", "space_group": "R-3m", "cell": {"a": 4.316, "c": 28.974}, "sites": [["Ba", "3a", 0, 0, 0], ["Ir", "6c", 0, 0, 0.2251], ["Pd", "3b", 0, 0, 0.5], ["Ga", "6c", 0, 0, 0.1323], ["Ga", "6c", 0, 0, 0.4097]]}}, "notes_on_the_results": {"notes": ["The formation energy is relative to bcc Ba, fcc Ir, fcc Pd (ferromagnetic in r²SCAN, unlike the real metal; the moments lower that metal by about 10 meV per Pd atom) and α-Ga.", "No lower state came from starting with parallel or opposed spins."]}, "run_times": {"relaxation_and_ground_state": ["The learned potential PET-MAD, first guess at the structure, which DFT may not use (8 atoms): 16 s on 4 vCPUs (AMD EPYC).", "Our DFT code, r²SCAN single point, 7 runs (8 atoms): from 7 s (256 k-points, light settings) to 16 s (256 k-points, spin-polarised, light settings) on 4 vCPUs, summing to 78 s.", "Our DFT code, r²SCAN single point, 4 runs (16 atoms, 128 k-points, spin-polarised, light settings): 6 to 18 s each on 16 vCPUs (AMD EPYC), summing to 46 s.", "Our DFT code, r²SCAN relaxation (8 atoms, 338 k-points, 5 steps): 8 s on 16 vCPUs (AMD EPYC).", "Our DFT code, r²SCAN single point with band energies (8 atoms, 392 k-points, bands at 156 k-points): 6 s on 16 vCPUs (AMD EPYC).", "Our DFT code, r²SCAN single point with density of states (8 atoms, 121 k-points, 968-point k-mesh for the density of states): 13 s on 4 vCPUs (AMD EPYC).", "Our DFT code, r²SCAN+SOC single point with density of states (8 atoms, 121 k-points, 968-point k-mesh for the density of states): 19 s on 16 vCPUs (AMD EPYC).", "Together these used 28 vCPU-minutes."]}}